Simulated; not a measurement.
{"formula": "NbVFe", "space_group": "Imma", "property": "magnetic moments under pressure", "method": {"name": "r²SCAN, from cells of slightly less and more volume with the shape and atoms relaxed, at 0 K", "program": "dft", "known_error": "In our tests of r²SCAN on three strongly magnetic metals, the net moment's fall with pressure was within 12% of the measured one in two of them, but three times too small in YFe₂, and in 29 crystals whose d ln m/d ln V was 1 or more, another meta-GGA found no magnetic order in half, and typically differed by a factor of two in the rest."}, "notes": ["The remaining notes are on the crystal's structure and ground state.", "r²SCAN puts the magnetic metals Cr, Fe and Co too low in energy beside many of their compounds, so one that has been made can seem unstable, most of all where that element is among its competing phases.", "r²SCAN can give a metal moments that are too large, or that the real one lacks, and can choose the wrong order."], "caution": "The crystal's structure or ground state is in some doubt; see the notes after the results.", "values": {"log_moment_slope_with_log_volume": 3.57, "hydrostatic_bulk_modulus_GPa": 173}, "structure": {"cell": {"a": 4.965, "b": 4.939, "c": 6.965}, "sites": [["Nb", "4e", 0, 0.25, 0.6257], ["V", "4c", 0.25, 0.25, 0.25], ["Fe", "4a", 0, 0, 0]], "relaxed_in": "r²SCAN", "starting_structure": "a calculated one from the Alexandria database"}, "ground_state": {"method": "r²SCAN", "program": "dft", "energy_above_hull_meV_per_atom": 18, "magnetic_order": "ferrimagnetic", "kind_of_order_is_decided_in_this_method": false}, "notes_on_the_results": {"notes": ["With 2% less and more volume (steps of 0.02 in ln V), and the shape and atoms relaxed, in the same magnetic order, the pressure changes by +3.65 and −3.26 GPa, which is a bulk modulus of 173 GPa. Each 1% of volume changes a by 0.41%, b by 0.29% and c by 0.29%.", "The integral of the spin density's size, which is 1.03 μB per atom, changes by −6.77% when squeezed and by +7.51% when stretched, so d ln m/d ln V is 3.57. The net moment changes by −0.014 and +0.003 μB per formula unit.", "The remaining notes are on the crystal's structure and ground state.", "Another structure of this formula, one built by analogy with a form of NbVNi, in space group Amm2, lies 12 meV per atom below the crystal.", "The magnetic order is undecided, since the lowest states are too close to rank with confidence."]}, "run_times": {"this_property": ["r²SCAN relaxation in a fixed cell, 8 runs (6 atoms, 10×10×10 k-mesh, spin-polarised): from 11 s (1 step) to 45 s (3 steps) on 16 vCPUs, summing to 2.4 min."]}}